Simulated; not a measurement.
{"formula": "La3SeS2", "space_group": "P-3m1", "property": "orbital make-up of the electronic states", "method": {"name": "r²SCAN+rVV10, with Löwdin's projections of the states", "program": "our DFT code", "known_error": "In our tests on 61 crystals, our DFT code and VASP agreed within 0.05 eV on a centre and 1 point on a share nine times in ten, but another choice of orbitals often changes a share by 10 to 60% of itself, and typically moves a centre by 0.1 eV, or by 0.3 for an early metal's d and 0.7 for a metal's p."}, "notes": ["Our DFT code projects the states on free atoms' orbitals, made orthogonal by Löwdin's method, and our own script averages over energy, so counts and shares are approximate.", "A shell's centre is the mean energy of the middle 80% of its filled states, over all its element's atoms, and its marks are the means around their 10% and 90% points. Its count includes its share of the bonds, so a formally empty shell has one too.", "Energies are from the Fermi level, and states are counted down to −12 eV, or −17 for La 5d, Se 4p and S 3p. A shell may have gaps between its marks, so its centre is a mean and needn't be a level. Weight in a distant band can pull a mark far out, and the centre too.", "Densities of states are of both spins, and are converged to about 5%, except beside narrow peaks and in dips. Those at the Fermi level are averaged over about 0.1 eV, so beside a steep edge they take in its tail.", "The rest of the states lies in shells that aren't named, such as most elements' outer s, or in no orbital, as between the atoms. Most metals' empty p shells aren't projected on, so their neighbours' counts and shares take in part of that weight.", "The d shell of La is wide enough to take in part of the neighbours' states, so its weight in the filled states and at the Fermi level can be too high.", "The f shell of La is empty in the free atom, so its count is mixed in from other states, and its weight in the filled states and at the Fermi level depends much on the projection.", "These states are calculated without spin–orbit coupling, which would split Se 4p."], "structure": {"cell": {"a": 4.202, "c": 10.265}, "sites": [["La", "1a", 0, 0, 0], ["La", "2d", "1/3", "2/3", 0.3214], ["Se", "1b", 0, 0, 0.5], ["S", "2d", "1/3", "2/3", 0.8377]], "relaxed_in": "r²SCAN+rVV10", "starting_structure": "a calculated one from the Open Quantum Materials Database"}, "values": {"filled_shells": {"La 5d": {"electrons_per_atom": 2.1, "centre_eV": null, "lower_mark_eV": null, "upper_mark_eV": -0.3}, "La 4f": {"electrons_per_atom": 0.2, "centre_eV": -2.37, "lower_mark_eV": -4.9, "upper_mark_eV": -0.1}, "Se 4p": {"electrons_per_atom": 4.4, "centre_eV": -4.36, "lower_mark_eV": -5.3, "upper_mark_eV": -3.8}, "S 3p": {"electrons_per_atom": 4.5, "centre_eV": -4.69, "lower_mark_eV": -5.5, "upper_mark_eV": -4.0}}, "states_at_the_fermi_level_per_eV_per_atom": 0.58, "mean_states_per_eV_per_atom_in_ranges_from_the_fermi_level": {"−1.5 to 0 eV": 0.31, "−0.3 to 0 eV": 0.51, "0 to 0.3 eV": 0.6, "0 to 1.5 eV": 0.96}, "shares_at_the_fermi_level_percent": {"La 5d": 71, "La 4f": 18, "S 3p": 4, "Se 4p": 2, "the rest": 6}, "states_at_the_fermi_level_per_eV_per_atom_of_its_element": {"La 5d": 0.82, "La 4f": 0.21, "Se 4p": 0.064, "S 3p": 0.063}}, "ground_state": {"method": "r²SCAN+rVV10", "program": "our DFT code", "energy_above_hull_meV_per_atom": 3, "magnetic_order": "none"}, "notes_on_the_results": {"notes": ["Part of La 5d lies far down, among the s bands, which pull its lower mark down to −9.5 eV, and can pull its centre too, which comes out at −3.38 eV, so neither is given as a value.", "Within 1.5 eV of the Fermi level the density of states, per eV and atom and averaged over about 0.1 eV, is highest (3.34) at the upper end of that range. Within 1.5 eV of the Fermi level it is lowest (0.13) at the lower end of that range."]}, "run_times": {"this_property": ["Our DFT code, r²SCAN+rVV10 single point with density of states (6 atoms, 400 k-points, 2,268-point k-mesh for the density of states): 13 s on 16 vCPUs (AMD EPYC)."]}}